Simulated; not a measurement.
{"formula": "K3Na2RhF9", "space_group": "C2/m", "property": "magnetic ordering temperature, exchange couplings and magnons", "method": {"name": "r²SCAN fit to collinear orders' energies, with a classical Monte Carlo", "program": "The DFT code and UppASD 6.0.2", "known_error": "On insulators in our tests, it came within a quarter of the measured ordering temperature for 8 of 17, and was mostly too high."}, "notes": ["These values belong to the calculated collinear order, which may well not be the real one, and another order would have others.", "The couplings are from the energies of collinear orders, with the relaxed crystal held. 11 runs were made, in cells of up to 60 atoms. The k-meshes have 20 to 40 points.", "The Curie–Weiss temperature is much rougher than an ordering temperature, and can have the wrong sign where couplings compete.", "A coupling's neighbours are the number of such pairs that an atom of its first site has, on average.", "With the same couplings, quantum spins S would have mean-field and Curie–Weiss temperatures (S + 1)/S times as large as these classical ones.", "The remaining notes are on the crystal's structure and ground state.", "r²SCAN can choose the wrong magnetic order, or give one to a crystal that really has none."], "caution": "Some of these results are doubtful; see the notes after them.", "values": {"neel_temperature_K": null, "mean_field_temperature_K": 2.1, "curie_weiss_temperature_K": -2.1, "model_keeps_the_order": true, "magnon_bandwidth_meV": 1.1, "fastest_magnon_speed_km_per_s": 0.98, "mean_spins_with_what_they_induce_μB": {"Rh": 1.0}, "chief_couplings": [{"pair": "Rh–Rh", "distance_Å": 6.02, "neighbours": 2, "spins": "opposed", "J_meV": -0.27}]}, "structure": {"cell": {"a": 10.313, "b": 6.016, "c": 7.394, "beta": 90.57}, "sites": [["K", "2a", 0, 0, 0], ["K", "4i", 0.3296, 0, 0.7392], ["Na", "4i", 0.3337, 0, 0.1736], ["Rh", "2c", 0, 0, 0.5], ["F", "2b", 0, 0.5, 0], ["F", "4e", 0.25, 0.25, 0], ["F", "4i", 0.1726, 0, 0.3921], ["F", "8j", 0.0547, 0.2232, 0.6657]], "relaxed_in": "r²SCAN", "starting_structure": "a calculated one from the Alexandria database"}, "ground_state": {"method": "r²SCAN", "program": "dft", "energy_above_hull_meV_per_atom": 39, "magnetic_order": "antiferromagnetic", "kind_of_order_is_decided_in_this_method": false}, "notes_on_the_results": {"notes": ["They are fitted to E = −Σ J e·e over pairs of unit vectors, so a positive J favours parallel spins. There are 4 couplings, out to 7.4 Å, which take in those of longer bonds. Of the couplings, 3 are too small to tell from none, and taken as none. The fit misses the energies by 0.01 meV per spin, where those energies span 0.56 meV per spin.", "All of one atom's couplings add up to: Rh +0.54 meV. In such a sum each counts as positive where it favours this order. In the model, parallel spins lie 0.54 meV per spin above this order, with the structure held.", "In the model this order is stable against every small turn, so no spiral, canting or other order lies lower.", "In a classical Monte Carlo (UppASD) it orders at 0.07 K, against 2.1 K in mean field. Its couplings of over a twentieth of the strongest join the spins only into chains. The Monte Carlo's figure then rests on what little holds the order together, and on the shape of the sample that was simulated, so it isn't given as a value. Whether and where the real crystal orders would also depend on quantum fluctuations and on the anisotropy, which is left out.", "The magnons are from linear spin-wave theory without anisotropy. The long waves' speed in the slowest direction couldn't be settled.", "The remaining notes are on the crystal's structure and ground state.", "The crystal's relaxation began in space group P-3m1 with 15 atoms in the primitive cell, and didn't keep that symmetry.", "The magnetic order is undecided, since the lowest states are too close to rank with confidence.", "Without a U, the gap in r²SCAN of a compound with moments on an open d shell can be several times too narrow.", "The ground state leaves out spin–orbit coupling, which is strong on Rh, and can change or remove the moments, and with them the order and any gap."]}, "run_times": {"this_property": ["r²SCAN single point, 11 runs (spin-polarised): from 21 s (60 atoms, 24 k-points) to 57 s (60 atoms, 3×3×3 k-mesh) on 16 vCPUs (Intel Xeon), summing to 6.8 min.", "UppASD, classical Heisenberg Monte Carlo temperature scan with the model's ground state and spin waves (2 spins and 2 couplings per cell, supercells of some thousands of spins): 19 s on 16 vCPUs (AMD EPYC).", "Together these used 1.9 vCPU-hours."]}}